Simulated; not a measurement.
{"material": "amorphous SiO₂/largely crystalline HfO₂ with an oxide layer of 75% Ho and 25% Ba", "family": "dipole layers between amorphous silica and largely crystalline hafnia", "design": {"dopant": "Ba", "codopant": "Ho", "share": 75}, "added_cations_1e14_per_cm2": {"Ba": 1.81, "Ho": 5.44}, "method": "Learned potentials made this structure. NEP89 quenched the two films, and PET-MAD relaxed them, and then, with every mass set to 25 u, melted the middle of the stack at 5000 K, held it at 3200 K for 4.5 ps, cooled it to 1400 K in 9 ps and then to 100 K, and relaxed it. r²SCAN in our DFT code at 500 eV (PAW, Γ point, dipole correction) then relaxed it for up to 12 steps, towards 0.12 eV/Å. Atoms tagged 0 stayed where the potentials put them, and those tagged 2 moved as one body. The undoped stacks' and crystalline oxides' values were calculated beforehand in our DFT code, with the same PAW files. A threshold shift is the vacuum step of a blank, which is the same stack with a layer of HfO₂, less this stack's. The learned potential is poor for open 4f shells, so it melted Y in place of Ho, and only the DFT relaxation tells the two apart. There Ho is trivalent, with its 4f electrons held in the core, so their levels are left out of the gap.", "check_against_measurements": "This method missed its check: for six elements, differences between mean shifts were 0.32 V off, where 0.25 was allowed and predicting no change gives 0.44. That supports a large change's direction, and not its size. The other quantities are unchecked. No measured shift was compared for Ba. No measured shift was compared for Ho.", "limits": "There is no silicon channel, gate metal or fixed charge, and the layer was put at the interface by hand. The potentials have no explicit long-range electrostatics. PET-MAD's energies favour large dipoles more than r²SCAN's do, so it probably exaggerates differences between layers. The slab's free faces can set its gap. The melt's height is fixed by an assumed volume for each oxide, which the added thickness mostly repeats.", "note": "This is one small glass. Its step scatters from glass to glass by 0.6 to 1.2 V, depending on the layer, so only the mean of many is a prediction. A state's shares are as our DFT code divides it among the atoms, and another division would give other shares.", "caution": "Some of these results are doubtful; see the notes after them.", "zero_of_the_shifts": "The blank only adds HfO₂ to HfO₂, which should shift nothing, yet its vacuum step lies 0.26 ± 0.05 V from that of the stack with no layer, for an unknown cause. So the zero of these shifts is unsure by about that much, and those from the blank were mostly more negative than the measured ones.", "threshold_shift_of_all_cells_V": {"mean": -0.553, "standard_error": 0.078, "cells": 128, "mean_from_the_stack_with_no_layer": -0.289}, "r2SCAN": {"vacuum_step_hafnia_less_silica_eV": -0.967, "slab_gap_eV": 4.31, "highest_filled_state_shares": {"Si": 0.0, "O": 0.94, "Hf": 0.05, "Ho": 0.0, "Ba": 0.0}, "lowest_empty_state_shares": {"Si": 0.0, "O": 0.4, "Hf": 0.6, "Ho": 0.0, "Ba": 0.0}, "threshold_shift_V": -1.008, "largest_force_left_eV_per_angstrom": 0.096, "dopants": {"Ba": {"effective_coordination_number": 6.09, "oxygen_bond_angstrom": 2.737, "share_of_its_oxygens_on_Si": 0.85, "share_of_its_oxygens_on_Hf": 0.23}, "Ho": {"effective_coordination_number": 5.42, "oxygen_bond_angstrom": 2.253, "share_of_its_oxygens_on_Si": 0.56, "share_of_its_oxygens_on_Hf": 0.52}}, "Si_O_Si_bridges": 41, "oxygens_on_one_Si": 14, "O_O_bonds": 0}, "structure_from_the_learned_potentials": {"cell_angstrom": [10.5, 10.5, 29.0], "elements": "Si Si O O O Si O Si Si O O Si O O Si O O O O O O Si O O Si Si Si Si O O O Si O O O O Si O Si O O O O O Si O O O Si O O Si O Si O O Si O O O Si O Si O O O O O Si O Si O O O O Hf O Hf O Hf O O Hf O Hf Hf O O Hf O O O Hf O Hf O Hf O O O Hf O Hf O Hf Hf O Hf O O O O O O O O O O O O Hf O O O O Hf Hf O O Hf O O O Hf Hf Hf O Hf O O Hf O O O Ho O O Ho Ho O O Ba Ho O O O O Ho Ho O Ba O O", "tags": "0110110001000111101101101011110110011101111111001001001110100000110001002121111122221222211212122111112211122121112121212212121212222122211122111111111111111111111", "positions_angstrom": [[5.265, 9.789, 6.077], [7.594, 5.703, 9.086], [0.934, 6.244, 13.553], [4.364, 3.748, 6.482], [8.663, 5.242, 10.256], [3.273, 8.302, 15.547], [2.082, 4.79, 7.133], [4.171, 7.804, 8.091], [0.012, 1.104, 6.804], [4.085, 9.714, 11.617], [4.382, 6.175, 7.81], [0.307, 8.926, 5.813], [2.952, 1.602, 7.287], [9.426, 10.245, 11.758], [9.195, 8.714, 11.223], [8.324, 6.963, 14.496], [7.061, 5.805, 12.502], [5.263, 8.869, 7.455], [10.314, 3.552, 11.29], [2.837, 9.069, 14.115], [6.665, 4.502, 8.603], [3.861, 8.157, 11.232], [1.802, 2.936, 9.017], [0.81, 10.486, 5.916], [2.202, 0.065, 14.07], [8.231, 9.89, 6.05], [1.048, 6.833, 12.07], [9.601, 0.213, 13.335], [3.91, 3.941, 13.296], [2.205, 0.725, 12.567], [0.596, 0.721, 8.302], [6.656, 6.986, 11.483], [0.541, 10.356, 14.176], [3.448, 6.298, 5.441], [4.139, 8.991, 5.151], [7.689, 8.252, 11.716], [3.33, 0.632, 11.389], [7.348, 2.435, 10.171], [2.056, 1.378, 8.62], [2.478, 7.542, 11.74], [9.332, 8.367, 9.65], [3.905, 4.75, 18.197], [6.619, 6.711, 9.913], [6.312, 2.83, 13.079], [10.248, 4.733, 10.223], [4.357, 1.794, 11.676], [1.498, 8.148, 5.022], [10.365, 4.466, 8.609], [7.628, 5.593, 14.074], [6.758, 9.815, 5.391], [2.825, 8.132, 7.232], [6.134, 3.243, 9.538], [8.307, 6.558, 7.902], [2.994, 7.885, 5.624], [3.976, 8.03, 9.646], [2.723, 0.621, 9.884], [4.929, 3.204, 12.282], [8.932, 0.849, 6.441], [10.335, 7.964, 12.11], [9.318, 9.075, 5.123], [3.603, 5.219, 6.702], [0.397, 2.699, 6.694], [4.455, 2.186, 7.089], [5.073, 0.924, 6.252], [5.31, 3.929, 10.821], [0.739, 5.912, 10.757], [5.297, 2.321, 8.488], [10.45, 8.149, 7.231], [1.056, 3.74, 7.802], [5.168, 7.468, 11.944], [9.045, 8.014, 8.06], [8.076, 9.159, 7.482], [2.0, 5.674, 23.919], [5.462, 9.784, 20.254], [8.996, 5.674, 23.915], [9.0, 8.379, 18.622], [8.712, 2.381, 16.694], [3.743, 6.06, 19.83], [8.984, 6.983, 20.152], [7.078, 0.614, 19.852], [8.989, 2.864, 23.975], [1.994, 0.423, 23.925], [0.247, 1.715, 23.553], [0.251, 0.462, 21.969], [9.179, 3.351, 18.469], [9.002, 9.553, 22.455], [9.0, 0.425, 23.926], [0.246, 3.188, 22.166], [3.748, 6.964, 23.551], [8.6, 4.297, 13.982], [7.358, 7.148, 18.225], [5.497, 8.113, 23.978], [7.239, 5.835, 19.797], [5.493, 0.423, 23.911], [1.935, 8.593, 18.528], [7.255, 0.456, 21.969], [1.998, 4.301, 22.448], [7.215, 4.163, 18.397], [2.016, 4.61, 20.155], [2.003, 10.13, 20.206], [5.336, 3.26, 18.69], [5.532, 1.949, 20.364], [8.993, 4.299, 22.449], [7.234, 5.71, 21.969], [0.279, 5.976, 19.865], [3.913, 0.67, 19.858], [8.742, 1.74, 19.617], [5.491, 4.303, 22.452], [2.0, 2.866, 23.976], [9.055, 4.477, 20.276], [1.998, 8.116, 23.977], [3.403, 2.247, 18.687], [1.875, 8.4, 16.383], [2.168, 3.921, 16.209], [7.252, 8.434, 22.166], [5.85, 1.222, 18.155], [5.493, 5.671, 23.93], [8.961, 9.783, 20.334], [3.736, 0.454, 21.964], [5.101, 2.925, 16.404], [5.498, 9.545, 22.448], [5.49, 2.864, 23.976], [1.994, 7.215, 20.155], [3.749, 8.43, 22.158], [7.472, 9.836, 18.244], [3.743, 1.714, 23.545], [2.006, 3.688, 18.16], [3.745, 3.178, 22.15], [5.445, 4.555, 20.305], [7.247, 6.963, 23.553], [0.251, 8.434, 22.156], [0.252, 5.711, 21.964], [7.24, 3.184, 22.156], [0.077, 0.63, 19.84], [0.25, 6.967, 23.547], [1.999, 9.552, 22.45], [3.752, 5.707, 21.967], [4.608, 0.831, 16.529], [0.138, 9.931, 18.318], [5.531, 7.014, 20.022], [7.243, 1.717, 23.547], [9.003, 8.114, 23.978], [3.876, 6.875, 15.188], [6.388, 5.102, 15.014], [8.408, 0.182, 16.442], [9.235, 1.754, 13.46], [2.958, 0.957, 15.18], [10.223, 7.996, 14.899], [7.051, 2.932, 15.222], [0.162, 4.73, 18.18], [3.656, 10.136, 18.144], [6.258, 8.804, 14.133], [4.095, 4.749, 15.412], [0.589, 2.265, 18.764], [3.608, 7.444, 18.279], [0.288, 7.377, 18.371], [4.591, 9.196, 16.064], [8.256, 3.122, 11.95], [5.528, 8.453, 18.37], [9.168, 8.645, 16.581], [0.858, 3.617, 13.951], [8.684, 9.774, 14.274], [6.389, 0.66, 15.514]]}, "structure_after_r2SCAN": {"cell_angstrom": [10.5, 10.5, 29.0], "elements": "Si Si O O O Si O Si Si O O Si O O Si O O O O O O Si O O Si Si Si Si O O O Si O O O O Si O Si O O O O O Si O O O Si O O Si O Si O O Si O O O Si O Si O O O O O Si O Si O O O O Hf O Hf O Hf O O Hf O Hf Hf O O Hf O O O Hf O Hf O Hf O O O Hf O Hf O Hf Hf O Hf O O O O O O O O O O O O Hf O O O O Hf Hf O O Hf O O O Hf Hf Hf O Hf O O Hf O O O Ho O O Ho Ho O O Ba Ho O O O O Ho Ho O Ba O O", "tags": "0110110001000111101101101011110110011101111111001001001110100000110001002121111122221222211212122111112211122121112121212212121212222122211122111111111111111111111", "positions_angstrom": [[5.265, 9.789, 6.077], [7.562, 5.724, 9.067], [0.857, 6.262, 13.51], [4.364, 3.748, 6.482], [8.629, 5.28, 10.235], [3.072, 8.33, 15.349], [2.082, 4.79, 7.133], [4.171, 7.804, 8.091], [0.012, 1.104, 6.804], [4.057, 9.709, 11.603], [4.382, 6.175, 7.81], [0.307, 8.926, 5.813], [2.952, 1.602, 7.287], [9.343, 10.26, 11.588], [9.126, 8.703, 11.182], [8.234, 6.936, 14.328], [6.989, 5.735, 12.376], [5.263, 8.869, 7.455], [10.244, 3.566, 11.24], [2.71, 9.102, 13.917], [6.665, 4.502, 8.603], [3.817, 8.157, 11.219], [1.803, 2.934, 9.018], [0.81, 10.486, 5.916], [2.02, 0.063, 13.878], [8.231, 9.89, 6.05], [0.992, 6.861, 12.039], [9.478, 0.238, 13.154], [3.792, 3.963, 13.191], [2.061, 0.719, 12.382], [0.596, 0.721, 8.302], [6.593, 6.975, 11.424], [0.386, 10.315, 13.988], [3.448, 6.298, 5.441], [4.139, 8.991, 5.151], [7.633, 8.226, 11.676], [3.297, 0.611, 11.328], [7.312, 2.454, 10.178], [2.056, 1.378, 8.62], [2.417, 7.556, 11.684], [9.32, 8.326, 9.635], [3.608, 4.847, 17.885], [6.556, 6.736, 9.849], [6.215, 2.868, 12.994], [10.202, 4.764, 10.201], [4.285, 1.79, 11.646], [1.498, 8.148, 5.022], [10.365, 4.466, 8.609], [7.496, 5.576, 13.979], [6.758, 9.815, 5.391], [2.825, 8.132, 7.232], [6.114, 3.254, 9.527], [8.307, 6.558, 7.902], [2.994, 7.885, 5.624], [3.956, 8.039, 9.635], [2.761, 0.57, 9.808], [4.833, 3.224, 12.206], [8.932, 0.849, 6.441], [10.277, 7.996, 12.096], [9.318, 9.075, 5.123], [3.603, 5.219, 6.702], [0.397, 2.699, 6.694], [4.455, 2.186, 7.089], [5.073, 0.924, 6.252], [5.214, 3.936, 10.749], [0.689, 5.939, 10.731], [5.297, 2.321, 8.488], [10.45, 8.149, 7.231], [1.056, 3.74, 7.802], [5.111, 7.442, 11.922], [9.045, 8.014, 8.06], [8.076, 9.159, 7.482], [1.658, 5.739, 23.601], [5.14, 9.852, 19.948], [8.653, 5.739, 23.598], [8.656, 8.439, 18.316], [8.457, 2.41, 16.473], [3.423, 6.15, 19.528], [8.642, 7.042, 19.83], [6.76, 0.687, 19.557], [8.646, 2.929, 23.657], [1.652, 0.488, 23.607], [-0.096, 1.78, 23.235], [-0.092, 0.527, 21.652], [8.883, 3.422, 18.202], [8.66, 9.618, 22.138], [8.658, 0.49, 23.609], [-0.097, 3.253, 21.849], [3.405, 7.028, 23.234], [8.444, 4.267, 13.962], [7.001, 7.222, 17.91], [5.155, 8.178, 23.661], [6.903, 5.9, 19.479], [5.151, 0.488, 23.594], [1.62, 8.687, 18.252], [6.913, 0.521, 21.651], [1.656, 4.366, 22.13], [6.898, 4.219, 18.085], [1.694, 4.7, 19.841], [1.656, 10.199, 19.888], [5.013, 3.33, 18.421], [5.221, 2.035, 20.103], [8.65, 4.364, 22.132], [6.891, 5.775, 21.652], [-0.047, 6.063, 19.554], [3.604, 0.754, 19.564], [8.421, 1.811, 19.334], [5.148, 4.368, 22.134], [1.658, 2.931, 23.658], [8.723, 4.552, 19.969], [1.655, 8.181, 23.66], [3.077, 2.356, 18.459], [1.626, 8.45, 16.105], [1.95, 3.972, 15.953], [6.91, 8.499, 21.849], [5.471, 1.25, 17.942], [5.15, 5.736, 23.612], [8.638, 9.842, 20.016], [3.393, 0.519, 21.646], [4.841, 2.974, 16.198], [5.156, 9.61, 22.13], [5.148, 2.929, 23.658], [1.661, 7.303, 19.861], [3.406, 8.495, 21.841], [7.155, 9.922, 17.927], [3.4, 1.779, 23.228], [1.697, 3.766, 17.89], [3.402, 3.243, 21.833], [5.112, 4.642, 19.997], [6.904, 7.028, 23.236], [-0.092, 8.499, 21.839], [-0.09, 5.776, 21.647], [6.898, 3.249, 21.839], [-0.26, 0.697, 19.525], [-0.092, 7.032, 23.23], [1.657, 9.617, 22.132], [3.409, 5.772, 21.65], [4.36, 0.866, 16.272], [-0.222, 10.052, 17.96], [5.211, 7.097, 19.734], [6.901, 1.782, 23.23], [8.66, 8.178, 23.661], [3.709, 6.921, 15.017], [6.201, 5.171, 14.883], [8.219, 0.234, 16.189], [9.206, 1.791, 13.278], [2.705, 1.009, 14.979], [10.066, 8.013, 14.734], [6.8, 2.993, 15.128], [-0.152, 4.816, 17.87], [3.304, 10.231, 17.854], [6.178, 8.714, 14.146], [3.885, 4.814, 15.268], [0.279, 2.353, 18.501], [3.291, 7.548, 18.005], [-0.032, 7.48, 18.071], [4.375, 9.234, 15.892], [8.185, 3.2, 11.931], [5.215, 8.54, 18.116], [8.837, 8.668, 16.297], [0.823, 3.574, 13.71], [8.51, 9.836, 14.063], [6.187, 0.721, 15.336]]}, "notes_on_the_results": {"known_limit": "Where our DFT code holds a lanthanide's 4f shell in the core, it uses pslibrary's PAW files with an added f projector. That projector was set by agreement with VASP, so a repeat in VASP isn't wholly independent. "}, "run_times": ["melt and quench of 2 cells with the learned potential PET-MAD, 64 runs (163 atoms): 2,783 to 5,676 s each on 4 vCPUs (AMD EPYC, Intel Xeon).", "r²SCAN relaxation in our DFT code, 128 runs (163 atoms): 131 to 1,271 s each on 16 vCPUs (AMD EPYC, Intel Xeon).", "HSE06 single point in our DFT code, 4 runs (163 atoms): 660 to 1,453 s each on 16 vCPUs (Intel Xeon)."]}